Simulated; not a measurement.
{"formula": "MgGeTeO6", "space_group": "P-31c", "property": "point defect", "of": {"defect": "Al on Ge's site"}, "method": {"name": "HSE06 supercell at one k-point, with the atoms held where r²SCAN left them after a search in PBEsol, and corrected for its size", "program": "VASP 6.6.1, with our DFT code for the band gap and the permittivities, and pydefect 0.10.1 for the correction", "known_error": "Only two deep acceptors' levels were checked, which were 0.06 and 0.13 eV deeper than measured; it binds localised holes less deeply than our study in r²SCAN, by up to 2 eV in the widest gaps."}, "notes": ["Charges from +3 to −1 were calculated, in a supercell of 72 atoms whose images lie 9.9 Å apart. There, at one mean-value k-point, away from Γ, VASP relaxed 15 defect structures with PBEsol, and then, with r²SCAN, the best at each charge that the defect held. A relaxation stops, often at its first step in the second functional, once it is predicted to gain under 4 meV more in the first or 8 meV in the second, and that gain is counted. One that runs out of steps may have up to 50 meV left. The size correction (after Kumagai and Oba) uses a static permittivity of 7.8 to 10.6 by axis.", "VASP then ran HSE06 on three of the defect's structures and on the perfect cell, with the atoms held. Those are the states that were stable in r²SCAN or might become so, and the hybrid hasn't tested any other charge. The valence-band top is the perfect cell's highest level, moved by r²SCAN's step from its k-point to the true top, and the gap of 4.7 eV is HSE06's by our DFT code. These values leave out spin–orbit coupling, which hardly changes the ground state's gap.", "Only the nearest neighbours are listed, so longer bonds may be left out.", "The remaining notes are on the crystal's structure and ground state.", "The gap in r²SCAN is typically 20 to 30% too narrow, by our tests."], "caution": "Some of these results are doubtful; see the notes after them.", "structure": {"cell": {"a": 4.969, "c": 9.096}, "sites": [["Mg", "2b", 0, 0, 0], ["Ge", "2c", "1/3", "2/3", 0.25], ["Te", "2d", "2/3", "1/3", 0.25], ["O", "12i", 0.0045, 0.359, 0.1354]], "relaxed_in": "r²SCAN", "starting_structure": "a calculated one from the Alexandria database"}, "values": {"host_band_gap_eV": 4.73, "stable_charges": [0, -1], "further_charges_may_be_stable": true, "transition_levels": [{"charges": "0/-1", "above_valence_band_eV": 1.08, "below_conduction_band_eV": 3.65}]}, "ground_state": {"method": "r²SCAN", "program": "our DFT code", "energy_above_hull_meV_per_atom": 0, "magnetic_order": "none"}, "notes_on_the_results": {"notes": ["As the Fermi level rises through the gap, the defect's charge goes from 0 to −1. (0/−1) lies 1.08 eV above the valence-band top and 3.65 eV below the conduction-band bottom. No positive state was found to be stable in the gap (but no starting structure put a second hole into the first one's distortion).", "Counting from the valence-band top, the study from r²SCAN's energies, in the same gap, has (0/−1) at 1.68 eV. That study's energy at a charge of 0 isn't plain r²SCAN's, whose self-interaction tends to spread a carrier. The trapped hole's energy is taken from its orbital, as calculated in the same structure without that carrier.", "At a charge of −1, it has 6 O at 1.90 Å, where Ge had 6 O at 1.90 Å. At a charge of 0, with one unpaired electron and 67% of the atoms' spin on one O, it has 6 O at 1.85 to 1.97 Å, where Ge had 6 O at 1.90 Å.", "With self-interaction taken out, the study in r²SCAN traps a hole 1.68 eV from the valence-band top, at a charge of 0. Methods can differ by half an eV or more on such a carrier, even on one structure.", "At a charge of +1, r²SCAN's own state would be stable. It is left out, since this method can't put a further hole's energy on the same footing as the trapped first one's, so the defect may well turn positive.", "HSE06 often makes so wide a gap too narrow, by a few tenths of an eV or, in the widest, by over 2 eV, so levels may lie further from one edge or both than is given, and one just inside the true gap may be missed."]}, "run_times": {"this_property": ["Our DFT code, r²SCAN single point (18 atoms, 75 k-points): 8 s on 4 vCPUs (Intel Xeon Platinum 8488C).", "Our DFT code, HSE06 single point with band energies (18 atoms, 32 k-points, bands at 3 k-points): 45 s on 16 vCPUs (Intel Xeon Platinum 8488C).", "Our DFT code, r²SCAN single point with band energies (18 atoms, 144 k-points, bands at 4 k-points): 15 s on 4 vCPUs (Intel Xeon 6975P-C).", "Our DFT code, r²SCAN DFPT Γ-point phonons, permittivity and Born charges with their ground state (18 atoms, 75 k-points, further k-points of its own for the field's response): 29 s on 16 vCPUs (AMD EPYC).", "pydefect, finite-size charge corrections, 25 runs: 2 s each on 4 vCPUs, summing to 50 s.", "Its runs, timed or not, include those on the perfect crystal, and the semilocal search for the defect's structures."]}}